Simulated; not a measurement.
{"fragment": "Al(CH3)Br2", "formula": "AlCH3Br2", "face": "Mo(321)", "about": "Part of a network of reactions for the thermal atomic layer deposition of Mo on itself. The slab was cut from the crystal at rev-vdW-DF2's lattice (a = 3.149 Å), and is 8.2 Å thick, with its lowest 45% of atoms held. It has narrow (110) terraces, between close-packed steps. In rev-vdW-DF2's tests of this slab with Cl, CO and an adatom, a finer k-mesh than the energies' moved an energy of adsorption by up to 0.02 eV (0.9%), a wider cell (where the site was the same) by 0.010 eV (0.5%), and more held layers by 0.007 eV (0.4%), where the percentages are of those energies' mean size.", "method": "Plane-wave PAW DFT. rev-vdW-DF2 made the structures and vibrations, from starts that learned potentials proposed, and r²SCAN+rVV10, optB88-vdW and RPBE are single points on those structures. optB88-vdW is close kin to rev-vdW-DF2, so their agreement shows little, and RPBE has no dispersion, so it binds large fragments too weakly. A star marks what is adsorbed. Each fragment is alone in its cell on a clean face, where a film that grows is crowded and rough. Energies are electronic, with no zero-point energy unless they say so. The slab is Mo66, with its lowest 30 atoms held, in a cell of 1.11 nm² by 25 Å, with a dipole correction. Its k-mesh is 2×2 shifted for structures and 3×3 for energies, which are extrapolated from a Gaussian smearing of 0.2 eV. Each energy had a search for lower electronic states. rev-vdW-DF2's also tested for a magnet, and the other methods have spin only where it found one. Free molecules and solids were relaxed in rev-vdW-DF2 too, in cells and meshes of their own, and each method has one cutoff for them and the slab. Atoms count as bonded within 1.22 times the sum of their covalent radii plus 0.1 Å, and hollows of different stacking aren't told apart. Wavenumbers are with the slab held still, so by the reduced mass the stretch of a bond to one of its atoms is too low, by up to about half where that atom is much the lighter.", "search": "The learned potential PET-MAD relaxed 112 starts, which were made by docking it at random sites. It then tried 64 changes to the lowest. Another learned potential relaxed 144 more starts. DFT relaxed 4 of the proposed structures.", "known_errors": ["Against 9 binding energies of H, O and small molecules on Ru, Rh and Ir, derived from measurements, the mean absolute error was 0.33 eV (29% of the mean size) in rev-vdW-DF2, 0.49 (43%) in r²SCAN+rVV10, 0.33 (29%) in optB88-vdW and 0.29 (25%) in RPBE. In rev-vdW-DF2, all of them were too strong. RPBE's error is mostly that of NH₃ and two alkanes, which it binds too weakly or not at all. In rev-vdW-DF2, 7 differences between them of over 0.2 eV (0.61 on average) were 25% off, and 100% had the right sign. So rev-vdW-DF2 missed our pass mark (0.2 eV and 25%, with differences under 50% off and 85% right in sign). Trends between faces are barely tested. No measured case had a halogen, a precursor or a large ligand, or was on Mo or a compound.", "In all 26 whole reactions that were checked against tabulated enthalpies (of metal halides, carbonyls and RuO₄), all four methods put the way from the gaseous precursor to the film too far uphill, by a mean 1.6 to 1.9 eV a molecule (47% to 57% of the mean size). Their spread doesn't show this error, and how it's shared among the steps is unknown.", "A random 75 early fragments were searched again, about three times as hard and from another seed. In rev-vdW-DF2 that found a state over 0.1 eV lower (3% of a mean formation energy) in 6 of them, by at most 0.8 eV. The larger ones among them had had about 50 to 65 starts on PET-MAD, where later ones have 112."], "first_starts_that_became_something_else_on_PET-MAD": {"Al(CH3)* + 2 Br*": 80, "Al(CH3)Br* + Br*": 13, "AlBr* + CH3* + Br*": 1, "Al* + CH3* + 2 Br*": 1, "others": 1}, "outcome": "No minimum was found in which it stays whole. In rev-vdW-DF2 the lowest of its starts relaxed to Al(CH3)* + 2 Br*.", "run_times": ["a search for a fragment's poses with the learned potential PET-MAD (73 atoms): 277 s on 16 vCPUs (AMD EPYC).", "relaxations with a learned potential, and not DFT (73 atoms): 36 s on one shared H100.", "rev-vdW-DF2 relaxation of a slab, 5 runs (66 to 73 atoms): 29 to 690 s each on 16 vCPUs (AMD EPYC, Intel Xeon).", "rev-vdW-DF2 single point on a slab, with a search for lower electronic states, 2 runs (66 atoms): 16 to 300 s each on 16 vCPUs (AMD EPYC).", "r²SCAN+rVV10 single point on a slab, with a search for lower electronic states (66 atoms): 117 s on 16 vCPUs (AMD EPYC).", "optB88-vdW single point on a slab, with a search for lower electronic states (66 atoms): 36 s on 16 vCPUs (AMD EPYC).", "RPBE single point on a slab, with a search for lower electronic states (66 atoms): 34 s on 16 vCPUs (AMD EPYC)."]}